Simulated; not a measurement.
{"formula": "CaGeSe2", "space_group": "Pm", "property": "dielectric response", "method": {"name": "r²SCAN perturbation theory for the field, and r²SCAN+rVV10 finite displacements for the vibrations, at 0 K", "program": "dft", "known_error": "In our tests against measurements, in r²SCAN, electronic permittivities of main-group and closed-shell compounds were typically 4% too high (65 crystals), and static ones from 20 to 40 were 16% off (20, mostly measured at room temperature)."}, "notes": ["In our tests on crystals that have gaps under 1.5 eV and no Pb or Bi, the electronic permittivity was up to 40% off.", "The indices and the reflectance, at normal incidence, hold well below the gap and above the vibrations, and the polarisability is by Clausius and Mossotti's relation. A single permittivity is a mean over directions, and the single index and the reflectance follow from the mean electronic permittivity. The principal indices are listed lowest first, and the birefringence is their spread.", "Tensors have x along a and y in the plane of a and b, and a Born tensor is that of the atom at its site's listed position, with a row for each direction of the field. An element's sites are numbered in the structure's order.", "The listed frequencies are harmonic, at Γ and transverse, with each degenerate set given once. Stability away from Γ wasn't calculated.", "The static permittivity is for a cell that keeps its shape, so it leaves out any part from a piezoelectric strain."], "caution": "Some of these results are doubtful; see the notes after them.", "values": {"static_permittivity": 30.3, "electronic_permittivity": 10.8, "ionic_permittivity": 19.5, "refractive_index": 3.28, "principal_refractive_indices": [2.972, 3.211, 3.629], "birefringence": 0.657, "reflectance_below_the_gap": 0.284, "electronic_polarisability_Å3_per_formula_unit": 18.3, "static_permittivity_tensor": [[16.0, 0, 1.2], [0, 59.4, 0], [1.2, 0, 15.5]], "electronic_permittivity_tensor": [[10.3, 0, 0.16], [0, 13.2, 0], [0.16, 0, 8.85]], "born_charges_e": [{"site": "Ca", "mean": 2.16, "tensor": [[2.28, 0, -0.08], [0, 2.06, 0], [-0.05, 0, 2.13]]}, {"site": "Ge", "mean": 3.24, "tensor": [[2.32, 0, 0.41], [0, 4.67, 0], [0.31, 0, 2.74]]}, {"site": "Se1", "mean": -3.02, "tensor": [[-2.59, 0, -0.11], [0, -4.77, 0], [-0.17, 0, -1.71]]}, {"site": "Se2", "mean": -2.38, "tensor": [[-2.01, 0, -0.22], [0, -1.96, 0], [-0.09, 0, -3.16]]}], "infrared_active_frequencies_cm-1": [69, 71, 79, 106, 152, 166, 203, 205, 208], "permittivity_that_each_adds": [0.19, 0.42, 14.3, 0.35, 1.45, 0.67, 0.72, 0.7, 0.75], "other_optical_frequencies_cm-1": [], "highest_polar_longitudinal_frequency_cm-1": 239}, "structure": {"cell": {"a": 4.203, "b": 4.056, "c": 5.879, "beta": 91.19}, "sites": [["Ca", "1a", 0, 0, 0], ["Ge", "1b", 0.4433, 0.5, 0.5369], ["Se", "1a", 0.0406, 0, 0.5036], ["Se", "1b", 0.4957, 0.5, 0.9758]], "relaxed_in": "r²SCAN+rVV10", "starting_structure": "a calculated one from the Alexandria database"}, "ground_state": {"method": "r²SCAN+rVV10", "program": "dft", "energy_above_hull_meV_per_atom": 37, "magnetic_order": "none"}, "notes_on_the_results": {"notes": ["The least direct gap is only 0.95 eV in r²SCAN+rVV10, whose gaps are usually too narrow, so the electronic permittivity and the figures that grow with it may be too large. In our tests r²SCAN's ε∞ was 7% above measurement in GaAs, but 29% in Cu₂O, whose band edge has d states.", "Of the 19.5 that the ions add to the mean permittivity, 14.3 comes from the vibration at 79 cm⁻¹ (kinetic energy 59% Ge and 40% Se). The lowest vibration that adds 0.1 or more is at 69 cm⁻¹ (65% Se, 20% Ca and 15% Ge), and adds 0.19. The polar vibrations' mean frequency, weighted by what each adds and taken over inverse squares, is 87 cm⁻¹.", "The lowest optical vibration's kinetic energy is 65% Se, 20% Ca and 15% Ge, and the highest one's 60% Ca and 38% Se.", "The remaining notes are on the crystal's structure and ground state.", "At its size, the gap in r²SCAN+rVV10 is typically 20 to 40% too narrow, by our tests, and can be under half the real one."]}, "run_times": {"this_property": ["r²SCAN+rVV10 finite-difference Γ-point phonons with their ground state (4 atoms, 216 k-points): 3.4 min on 4 vCPUs (Intel Xeon Platinum 8175M).", "r²SCAN DFPT permittivity and Born charges with their ground state (4 atoms, 216 k-points, 1,458-point k-mesh for the density and further k-points of its own for the field's response): 4.1 min on 4 vCPUs (Intel Xeon 6975P-C).", "Together these used 30 vCPU-minutes."]}}